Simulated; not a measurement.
{"formula": "Sc2Nb", "space_group": "C2/m", "property": "surface energy and work function", "of": {"face": "(2 0 -1)", "termination": "Sc, with Sc at 0.89 Å and Nb at 1.82 Å beneath it as cut"}, "method": {"name": "r²SCAN on a slab", "program": "dft", "known_error": "In our r²SCAN tests, work functions were 0.2 eV too low on average and up to 0.7 (37 faces of 16 crystals), and five elements' mean surface energies within 21% of measurement; compounds' are untested."}, "notes": ["The surface stress is rough: in our test on one face of a metal, it went from 0.8 to 1.9 N/m with the mesh and the thickness.", "The cut breaks 30.6 Sc–Sc (3.17 to 3.32 Å) and 8.8 Sc–Nb (3.13 Å) bonds per nm², for the two new faces together.", "The slab is bare and stoichiometric. A learned potential (PET-OMat) chose its cut and starting positions, from which r²SCAN relaxed it. A reconstruction may have been missed, and no other thickness was tried."], "structure": {"cell": {"a": 11.665, "b": 3.088, "c": 8.626, "beta": 122.25}, "sites": [["Sc", "4i", 0.1153, 0, 0.3412], ["Sc", "4i", 0.3555, 0, 0.9766], ["Nb", "4i", 0.3832, 0, 0.3397]], "relaxed_in": "r²SCAN", "starting_structure": "a calculated one from the Open Quantum Materials Database", "slab": {"atoms": 18, "thickness_A": 17.3, "surface_cell": {"a": 3.09, "b": 7.56, "gamma": 78.2}}}, "values": {"surface_energy_J_per_m2": 1.37, "work_function_eV": 3.35, "tensile_surface_stress_averaged_over_directions_N_per_m": 0.9, "outer_atoms_move_out_from_slab_middle_A": {"Sc": -0.21}}, "ground_state": {"method": "r²SCAN", "program": "dft", "energy_above_hull_meV_per_atom": 80, "magnetic_order": "none"}, "run_times": {"this_property": ["The learned potential PET-OMat, first guess at the structure, which DFT may not use (6 atoms): 12 s on 4 vCPUs (AMD EPYC).", "The learned potential PET-OMat, screening and relaxations of candidate slabs, 3 runs (at most 112 atoms): from 63 s (1 face) to 4.3 min (14 faces) on 16 vCPUs (AMD EPYC), summing to 6.4 min.", "r²SCAN relaxation in a fixed cell, 2 runs (cell with vacuum): 90 s (12 atoms, 72 k-points, 4 steps) and 11 min (18 atoms, 60 k-points, 6 steps) on 4 vCPUs.", "r²SCAN relaxation in a fixed cell, 3 runs (cell with vacuum): from 21 s (12 atoms, 72 k-points, 6 steps) to 70 s (18 atoms, 60 k-points, 7 steps) on 16 vCPUs (AMD EPYC), summing to 1.9 min.", "r²SCAN single point, 4 runs: from 44 s (6 atoms, 1,458 k-points) to 4.2 min (12 atoms, 162 k-points, cell with vacuum) on 4 vCPUs, summing to 10 min.", "r²SCAN single point, 4 runs: from 22 s (6 atoms, 1,764 k-points) to 47 s (18 atoms, 126 k-points, cell with vacuum) on 16 vCPUs (AMD EPYC), summing to 2.2 min.", "Together these used 4.4 vCPU-hours.", "These runs were for 5 cuts of its faces together."]}}